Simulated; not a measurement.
{"formula": "USn3", "space_group": "Pm-3m", "property": "Bader charges", "method": {"name": "r²SCAN, with Bader's analysis of the density", "program": "our DFT code", "known_error": "In our tests on over 100 crystals, our DFT code's and VASP's mean charges of an element differed by 0.01 e in the median, and by about 0.3 e at most, in perchlorates, where our DFT code's match a calculation with all the electrons."}, "notes": ["A Bader charge is not an oxidation state: in a salt it's usually smaller, and in an alloy it also counts how the atoms share the space.", "Our own script averages the atoms' charges, and gives any maximum of the density on a bond between two like atoms of a non-metal or metalloid to those atoms.", "Electrons between the atoms, as in an electride, count as an atom's unless the density has a maximum there.", "The values leave out spin–orbit coupling.", "The remaining notes are on the crystal's structure and ground state.", "A partly filled 5f shell has several states in r²SCAN, and a calculation can end in one that is up to 0.1 eV per atom above the lowest, with another gap and another ranking of the magnetic orders. In our tests, r²SCAN's volumes for metals with moments on uranium ran from 4% too small to 7% too large.", "DFT can miss strong correlation in the 5f bands of uranium, so the real states at the Fermi level may be quite different.", "r²SCAN can give a metal moments that are too large, or that the real one lacks, and can choose the wrong order."], "caution": "The crystal's structure or ground state is in some doubt; see the notes after the results.", "values": {"mean_charges_e": {"U": 1.28, "Sn": -0.43}, "mean_basin_volumes_Å3": {"U": 23.1, "Sn": 26.3}}, "structure": {"cell": {"a": 4.672}, "sites": [["U", "1a", 0, 0, 0], ["Sn", "3c", 0, 0.5, 0.5]], "relaxed_in": "r²SCAN", "starting_structure": "a measured one from the Crystallography Open Database"}, "ground_state": {"method": "r²SCAN", "program": "our DFT code", "energy_above_hull_meV_per_atom": 0, "magnetic_order": "antiferromagnetic"}, "notes_on_the_results": {"notes": ["The remaining notes are on the crystal's structure and ground state.", "The ground state's moments on uranium are the spins alone, without the orbital moments that spin–orbit coupling brings. The real moments on uranium, and their order, may be quite different, and in many such metals they vanish.", "In its magnetic order, a distortion strains the crystal by up to 0.2%, which is averaged out in the structure that is given."]}, "run_times": {"this_property": ["Our DFT code, r²SCAN single point with Bader charges (8 atoms, 432 k-points, spin-polarised): 48 s on 4 vCPUs (AMD EPYC)."]}}